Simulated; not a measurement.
{"formula": "Zr2AgGa2", "space_group": "C2/m", "property": "relaxed structure and formation energy", "method": {"name": "r²SCAN", "program": "dft", "known_error": "On alloys and other crystals with few anions or none in our tests, it missed measured formation enthalpies by 0.05 eV per atom and volumes by 1.5% on average. Its competing phases and elements may have used any of our builds. Put on one zero, their energies agreed within 0.13 meV per atom in nine of ten, but about one magnetic run in fifty ended in another state."}, "notes": ["A learned potential took the relaxation's first steps, and DFT finished it. No distortion of lower symmetry was looked for, except any that an order of spins or orbitals brings, so the crystal may be unstable against one.", "The hull is built from a list of measured and predicted phases of these elements, in the same method. Most of those were relaxed by a learned potential and then loosely by DFT, which in a few left the potential's cell as it was.", "In our tests the cohesive energies of 22 transition metals missed by 0.4 eV per atom on average, and a compound carries its elements' errors in proportion.", "The states at the Fermi level are averaged over about 0.1 eV.", "A label such as Zr1 counts that element's sites, in the structure's order.", "The formation energy is relative to ω-Zr (lower in r²SCAN than its usual form), fcc Ag and α-Ga.", "Our list of phases has no other structure of this formula, so none was compared."], "values": {"formation_energy_eV_per_atom": -0.483, "energy_above_hull_meV_per_atom": 96, "cohesive_energy_eV_per_atom": 4.47, "band_gap_eV": 0.0, "states_at_fermi_level_per_eV_per_atom": 0.42, "unenhanced_sommerfeld_coefficient_mJ_per_K2_per_mol_of_atoms": 1.0, "density_g_per_cm3": 7.61, "volume_Å3_per_atom": 18.76, "magnetic_order": "none", "dimensions_of_bonding": 3, "is_polar": false, "nearest_neighbours_Å": {"Ga–Ga": 2.44, "Ag–Ga": 2.5, "Zr–Ga": 2.8}, "neighbours": {"Zr1": "6 Ga (2 at 2.80, 2 at 2.91 and 2 at 3.06 Å), 4 Ag (2 at 3.02, 1 at 3.07 and 1 at 3.27 Å) and 5 Zr (2 at 3.55, 1 at 3.56 and 2 at 3.59 Å) [1 more Ga at 3.57 Å]", "Zr2": "6 Ga at 2.82 to 3.11 Å, 2 Ag at 3.16 Å and 7 Zr at 3.41 to 3.59 Å", "Ag": "4 Ga (2 at 2.50, 1 at 2.59 and 1 at 2.66 Å) and 6 Zr at 3.02 to 3.27 Å", "Ga1": "1 Ga at 2.44 Å, 3 Ag (2 at 2.50 and 1 at 2.66 Å) and 5 Zr (2 at 2.91, 1 at 2.93 and 2 at 3.06 Å)", "Ga2": "1 Ga at 2.55 Å, 1 Ag at 2.59 Å and 7 Zr at 2.80 to 3.11 Å"}, "shortest_distances_of_other_pairs_Å": {"Ag–Ag": 3.33}, "lowest_mixture_of_other_formulas": [{"formula": "ZrGa", "space_group": "I4_1/amd", "share_of_atoms": 0.8, "formation_energy_eV_per_atom": -0.724, "structure_is_from": "the Materials Project"}, {"formula": "Ag", "share_of_atoms": 0.2}], "energy_above_that_mixture_meV_per_atom": 96}, "structure": {"cell": {"a": 10.451, "b": 4.134, "c": 9.774, "beta": 117.29}, "sites": [["Zr", "4i", 0.0081, 0, 0.1854], ["Zr", "4i", 0.1837, 0, 0.5948], ["Ag", "4i", 0.2828, 0, 0.1458], ["Ga", "4i", 0.3689, 0, 0.9281], ["Ga", "4i", 0.4693, 0, 0.6122]], "relaxed_in": "r²SCAN", "before_relaxation": {"source": "a calculated one from the Alexandria database", "space_group": "C2/m", "cell": {"a": 10.52, "b": 4.161, "c": 9.813, "beta": 117.12}, "sites": [["Zr", "4i", 0.0087, 0, 0.1858], ["Zr", "4i", 0.1838, 0, 0.5946], ["Ag", "4i", 0.2837, 0, 0.147], ["Ga", "4i", 0.3689, 0, 0.9274], ["Ga", "4i", 0.4675, 0, 0.6116]]}}, "notes_on_the_results": {"notes": ["No lower state came from starting with parallel or opposed spins."]}, "run_times": {"relaxation_and_ground_state": ["The learned potential PET-MAD, first guess at the structure, which DFT may not use (10 atoms): 13 s on 4 vCPUs (AMD EPYC).", "r²SCAN single point, 3 runs (10 atoms): from 10 s (200 k-points, light settings) to 17 s (64 k-points, spin-polarised) on 4 vCPUs (Intel Xeon), summing to 38 s.", "r²SCAN single point, 9 runs: from 9 s to 33 s (both of those: 10 atoms, 200 k-points, spin-polarised, light settings) on 16 vCPUs (Intel Xeon), summing to 3.3 min.", "r²SCAN relaxation (10 atoms, 240 k-points, 6 steps): 13 s on 16 vCPUs (AMD EPYC).", "r²SCAN single point with band energies (10 atoms, 288 k-points, bands at 346 k-points): 16 s on 16 vCPUs (Intel Xeon).", "Together these used 64 vCPU-minutes."]}}